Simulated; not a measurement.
{"series": "The ions of SiMe₄₋ₙEtₙ, in the gas", "what_changes": "the number of Me ligands that Et replaces, n", "about": "These values are gathered from the members' own records, and the series may have further members that aren't given here. A pair of members is compared in the methods that have both. The methods disagree on it if two put it in opposite orders, each by more than any stated margin, and it's otherwise too close to tell if one is within that margin. Signs are counted likewise. A percentage is null where the mean size is within the margin. Agreement between methods doesn't show that they're right.", "quantities": [{"quantity": "the vertical ionisation energy, in eV", "methods_and_checks": ["Single points in PySCF, in a triple-zeta basis with diffuse functions (quadruple zeta for CCSD(T)), on ωB97X-D3(BJ) structures, with a shared spin–orbit shift and, unless the value is vertical, zero-point energy. A member may never have been made. The check that follows covers only the members that are marked as within it. On 58 measured vertical ionisation energies of main-group molecules (all closed-shell, and mostly halides, hydrides and organics), ωB97M-V is off by a mean of 0.14 eV (1.3%), which passes the limit of 3% that was set beforehand, as do its trends."], "members": [{"member": "SiMe4", "ωB97M-V": 10.4, "PBE0-D3(BJ)": 10.12, "r²SCAN-D4": 9.9, "B2GP-PLYP-D3(BJ)": 10.42, "CCSD(T)": 10.64}, {"member": "SiMe3Et", "ωB97M-V": 9.93, "PBE0-D3(BJ)": 9.67, "r²SCAN-D4": 9.5, "B2GP-PLYP-D3(BJ)": 9.91, "CCSD(T)": 10.06}, {"member": "SiEt4", "ωB97M-V": 9.62, "PBE0-D3(BJ)": 9.24, "r²SCAN-D4": 8.95, "B2GP-PLYP-D3(BJ)": 9.55}], "agreement": {"margin": 0.05, "all methods": {"on_each_member's_sign": {"agree": 3, "disagree": 0}, "on_each_pair's_order": {"agree": 3, "disagree": 0}}, "PBE0-D3(BJ) against ωB97M-V": {"on_each_member's_sign": {"agree": 3, "disagree": 0}, "on_each_pair's_order": {"agree": 3, "disagree": 0}, "mean_difference": -0.307, "mean_absolute_difference_as_percent_of_the_mean_size": 3.1, "mean_absolute_difference_in_changes_between_members_as_percent_of_their_mean_size": 15.4}, "r²SCAN-D4 against ωB97M-V": {"on_each_member's_sign": {"agree": 3, "disagree": 0}, "on_each_pair's_order": {"agree": 3, "disagree": 0}, "mean_difference": -0.533, "mean_absolute_difference_as_percent_of_the_mean_size": 5.3, "mean_absolute_difference_in_changes_between_members_as_percent_of_their_mean_size": 30.8}, "B2GP-PLYP-D3(BJ) against ωB97M-V": {"on_each_member's_sign": {"agree": 3, "disagree": 0}, "on_each_pair's_order": {"agree": 3, "disagree": 0}, "mean_difference": -0.0233, "mean_absolute_difference_as_percent_of_the_mean_size": 0.4, "mean_absolute_difference_in_changes_between_members_as_percent_of_their_mean_size": 11.5}, "CCSD(T) against ωB97M-V": {"on_each_member's_sign": {"agree": 2, "disagree": 0}, "on_each_pair's_order": {"agree": 1, "disagree": 0}, "mean_difference": 0.185, "mean_absolute_difference_as_percent_of_the_mean_size": 1.8, "mean_absolute_difference_in_changes_between_members_as_percent_of_their_mean_size": 23.4}}}, {"quantity": "the adiabatic ionisation energy, in eV", "methods_and_checks": ["Single points in PySCF, in a triple-zeta basis with diffuse functions (quadruple zeta for CCSD(T)), on ωB97X-D3(BJ) structures, with a shared spin–orbit shift and, unless the value is vertical, zero-point energy. A member may never have been made. Each ion has the lowest form that any start reached. Other isomers weren't searched for, and may lie lower. The check that follows covers only the members that are marked as within it. On 34 measured adiabatic ionisation energies of main-group molecules (mostly small hydrides, halides and alkyls, and none of Ga, In, Sn or Zn), ωB97M-V is off by a mean of 0.16 eV (1.6%), which passes the limit of 3% that was set beforehand, as do its trends."], "members": [{"member": "SiMe4", "ωB97M-V": 9.32, "PBE0-D3(BJ)": 9.18, "r²SCAN-D4": 9.07, "B2GP-PLYP-D3(BJ)": 9.29, "CCSD(T)": 9.43}, {"member": "SiMe3Et", "ωB97M-V": 8.8, "PBE0-D3(BJ)": 8.63, "r²SCAN-D4": 8.52, "B2GP-PLYP-D3(BJ)": 8.78, "CCSD(T)": 8.93}, {"member": "SiEt4", "ωB97M-V": 8.64, "PBE0-D3(BJ)": 8.45, "r²SCAN-D4": 8.34, "B2GP-PLYP-D3(BJ)": 8.62}], "agreement": {"margin": 0.05, "all methods": {"on_each_member's_sign": {"agree": 3, "disagree": 0}, "on_each_pair's_order": {"agree": 3, "disagree": 0}}, "PBE0-D3(BJ) against ωB97M-V": {"on_each_member's_sign": {"agree": 3, "disagree": 0}, "on_each_pair's_order": {"agree": 3, "disagree": 0}, "mean_difference": -0.167, "mean_absolute_difference_as_percent_of_the_mean_size": 1.9, "mean_absolute_difference_in_changes_between_members_as_percent_of_their_mean_size": 7.4}, "r²SCAN-D4 against ωB97M-V": {"on_each_member's_sign": {"agree": 3, "disagree": 0}, "on_each_pair's_order": {"agree": 3, "disagree": 0}, "mean_difference": -0.277, "mean_absolute_difference_as_percent_of_the_mean_size": 3.1, "mean_absolute_difference_in_changes_between_members_as_percent_of_their_mean_size": 7.4}, "B2GP-PLYP-D3(BJ) against ωB97M-V": {"on_each_member's_sign": {"agree": 3, "disagree": 0}, "on_each_pair's_order": {"agree": 3, "disagree": 0}, "mean_difference": -0.0233, "mean_absolute_difference_as_percent_of_the_mean_size": 0.3, "mean_absolute_difference_in_changes_between_members_as_percent_of_their_mean_size": 1.5}, "CCSD(T) against ωB97M-V": {"on_each_member's_sign": {"agree": 2, "disagree": 0}, "on_each_pair's_order": {"agree": 1, "disagree": 0}, "mean_difference": 0.12, "mean_absolute_difference_as_percent_of_the_mean_size": 1.3, "mean_absolute_difference_in_changes_between_members_as_percent_of_their_mean_size": 3.8}}}, {"quantity": "the peak of the total cross section for ionisation by electrons, in Å²", "methods_and_checks": ["The binary-encounter-Bethe (BEB) model, on PySCF's Hartree–Fock orbitals with its threshold moved to DFT's ionisation energy, or on G₀W₀'s levels from ωB97X-D3(BJ). Both have core potentials beyond Ne. On 13 measured peak cross sections of main-group molecules (etchants, CO2 and halides of Si, Ga, Ge and Sn), BEB on Hartree–Fock's levels is off by a mean of 1.54 Å² (20.6%), and it misses the limits that were set beforehand (20% in values, 50% in their differences, and 85% of those with the right sign). On those 13, BEB on G₀W₀'s levels is off by 22.7%, and misses the limits too. On 7 more (alcohols, oxides of nitrogen and C2H2), which are too few to judge, the two are off by 12.5% and 20.6%, or 16.1% and 19.5% with a rough value for SiMe4."], "members": [{"member": "SiMe4", "BEB on Hartree–Fock's levels": 15.5, "BEB on G₀W₀'s levels": 16.5}, {"member": "SiMe3Et", "BEB on Hartree–Fock's levels": 17.6, "BEB on G₀W₀'s levels": 19.4}, {"member": "SiEt4", "BEB on Hartree–Fock's levels": 25.9, "BEB on G₀W₀'s levels": 28.3}], "agreement": {"BEB on G₀W₀'s levels against BEB on Hartree–Fock's levels": {"on_each_member's_sign": {"agree": 3, "disagree": 0}, "on_each_pair's_order": {"agree": 3, "disagree": 0}, "mean_difference": 1.73, "mean_absolute_difference_as_percent_of_the_mean_size": 8.8, "mean_absolute_difference_in_changes_between_members_as_percent_of_their_mean_size": 13.5}}}, {"quantity": "the mean static electronic polarisability, in Å³", "methods_and_checks": ["ωB97M-V without its VV10 term, in PySCF, with all electrons in x2c-TZVPPall and diffuse functions. The polarisability is the electronic part alone, from the dipole in small static fields. The check that follows covers only the members that are marked as within it. On 16 measured polarisabilities (of hydrides, halides, three metallocenes and OsO4), ωB97M-V is off by a mean of 0.31 Å³ (3.6%), which passes the limit of 6% that was set beforehand, as do its trends."], "members": [{"member": "SiMe4", "ωB97M-V": 11.6}, {"member": "SiMe3Et", "ωB97M-V": 13.4}, {"member": "SiEt4", "ωB97M-V": 18.6}]}]}